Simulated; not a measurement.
{"formula": "Ca2Ag", "space_group": "I4/mcm", "property": "relaxed structure and formation energy", "method": {"name": "r²SCAN", "program": "dft", "known_error": "On alloys and other crystals with few anions or none in our tests, it missed measured formation enthalpies by 0.05 eV per atom and volumes by 1.5% on average. Its competing phases and elements may have used any of our builds. Put on one zero, their energies agreed within 0.13 meV per atom in nine of ten, but about one magnetic run in fifty ended in another state."}, "notes": ["A learned potential took the relaxation's first steps, and DFT finished it. No distortion of lower symmetry was looked for, except any that an order of spins or orbitals brings, so the crystal may be unstable against one.", "The hull is built from a list of measured and predicted phases of these elements, in the same method. Most of those were relaxed by a learned potential and then loosely by DFT, which in a few left the potential's cell as it was.", "In our tests the cohesive energies of 22 transition metals missed by 0.4 eV per atom on average, and a compound carries its elements' errors in proportion.", "The states at the Fermi level are averaged over about 0.1 eV.", "The formation energy is relative to fcc Ca and fcc Ag."], "values": {"formation_energy_eV_per_atom": -0.216, "energy_above_hull_meV_per_atom": 15, "cohesive_energy_eV_per_atom": 2.56, "band_gap_eV": 0.0, "states_at_fermi_level_per_eV_per_atom": 0.76, "unenhanced_sommerfeld_coefficient_mJ_per_K2_per_mol_of_atoms": 1.79, "density_g_per_cm3": 3.35, "volume_Å3_per_atom": 31.08, "magnetic_order": "none", "dimensions_of_bonding": 3, "is_polar": false, "nearest_neighbours_Å": {"Ca–Ag": 3.22}, "neighbours": {"Ca": "4 Ag at 3.22 Å and 7 Ca (2 at 3.68, 1 at 3.73 and 4 at 3.90 Å)", "Ag": "8 Ca at 3.22 Å and 2 Ag at 3.33 Å"}, "lowest_mixture_of_other_formulas": [{"formula": "Ca5Ag3", "space_group": "I4/mcm", "share_of_atoms": 0.667, "formation_energy_eV_per_atom": -0.257, "structure_is_from": "the Materials Project"}, {"formula": "Ca3Ag", "space_group": "Pnma", "share_of_atoms": 0.333, "formation_energy_eV_per_atom": -0.178, "structure_is_by_analogy": true}], "energy_above_that_mixture_meV_per_atom": 15}, "structure": {"cell": {"a": 7.483, "c": 6.66}, "sites": [["Ca", "8h", 0.1763, 0.6763, 0], ["Ag", "4a", 0, 0, 0.25]], "relaxed_in": "r²SCAN", "before_relaxation": {"source": "a calculated one, made by putting other elements into a structure from the Materials Project or the Crystallography Open Database and relaxing it with the learned potential PET-OMat", "space_group": "I4/mcm", "cell": {"a": 7.528, "c": 6.667}, "sites": [["Ca", "8h", 0.1749, 0.6749, 0], ["Ag", "4a", 0, 0, 0.25]]}}, "notes_on_the_results": {"notes": ["Another structure of this formula, one from Alexandria in space group Pnma, lies 5 meV per atom below the crystal, which counts as a tie, and its volume is about 2% smaller.", "No lower state came from starting with parallel or opposed spins."]}, "run_times": {"relaxation_and_ground_state": ["The learned potential PET-MAD, first guess at the structure, which DFT may not use (6 atoms): 15 s on 4 vCPUs (AMD EPYC).", "r²SCAN single point, 11 runs: from 7 s (6 atoms, 192 k-points, light settings) to 40 s (12 atoms, 96 k-points, spin-polarised, light settings) on 4 vCPUs (AMD EPYC), summing to 3.2 min.", "r²SCAN relaxation (6 atoms, 6×6×6 k-mesh, 3 steps): 12 s on 4 vCPUs (AMD EPYC).", "r²SCAN single point with band energies (6 atoms, 256 k-points, bands at 146 k-points): 22 s on 4 vCPUs (AMD EPYC).", "Together these used 16 vCPU-minutes."]}}